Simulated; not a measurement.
{"formula": "Li2ZnSnSe4", "space_group": "Pc", "property": "relaxed structure and ground state", "method": {"name": "PBEsol", "program": "VASP 6.6.1", "in_general": "The crystal is relaxed with density functional theory in VASP, a plane-wave PAW code, using PBEsol, a GGA functional, with spin. DFT starts from a learned potential's guess (PET-MAD or PET-OMat) where that lies near the starting structure, and from the starting structure too where the guess goes far. A few collinear magnetic orders are tried wherever a moment survives, and the relaxation keeps the starting symmetry unless such an order lowers it. All this is at 0 K, for perfectly ordered crystals, without zero-point energy, spin–orbit coupling, a Hubbard U or long-range dispersion forces. VASP gives the energies, forces and stresses, and our own optimiser moves the atoms and the cell, with the stress corrected for the finite cutoff."}, "values": {"volume_Å3_per_atom": 24.42, "density_g_per_cm3": 4.37, "formation_energy_eV_per_atom": -0.779, "band_gap_eV": 1.55, "least_direct_gap_eV": 1.55, "magnetic_order": "none"}, "structure": {"cell": {"a": 6.69, "b": 7.025, "c": 10.669, "beta": 128.8}, "sites": [["Li", "2a", 0, 0.1585, 0], ["Li", "2a", 0.2542, 0.3352, 0.7565], ["Zn", "2a", 0.7469, 0.3247, 0.2512], ["Sn", "2a", 0.4995, 0.1728, 0.5032], ["Se", "2a", 0.1151, 0.1832, 0.4999], ["Se", "2a", 0.3793, 0.3289, 0.2496], ["Se", "2a", 0.6288, 0.1694, 0.0087], ["Se", "2a", 0.8719, 0.3463, 0.7531]], "relaxed_in": "PBEsol", "starting_structure": "a measured one from the Crystallography Open Database", "before_relaxation": {"space_group": "Pc", "cell": {"a": 6.685, "b": 7.03, "c": 10.671, "beta": 128.74}, "sites": [["Li", "2a", 0, 0.159, 0], ["Li", "2a", 0.262, 0.3307, 0.766], ["Zn", "2a", 0.7396, 0.3249, 0.248], ["Sn", "2a", 0.4905, 0.1733, 0.4991], ["Se", "2a", 0.1115, 0.1819, 0.4969], ["Se", "2a", 0.3713, 0.329, 0.2493], ["Se", "2a", 0.6181, 0.165, 0.0036], ["Se", "2a", 0.8616, 0.343, 0.7473]]}}, "measured": ["Measured at an unlisted temperature: a = 6.685 Å, b = 7.030 Å, c = 10.671 Å and β = 128.74° (Zhang et al., Dalton Transactions, 2015; COD 7035178). The relaxed volume is 0.1% smaller. In the measured cell, the relaxed fractional coordinates put every atom within 0.10 Å of its measured place."], "notes_on_the_results": {"notes": ["Relaxed Li₂ZnSnSe₄: space group Pc, 16 atoms in the primitive cell, 24.42 Å³ per atom, 4.37 g/cm³", "Neighbours: Li1 and Li2 have 4 Se at 2.51 to 2.57 Å [LiSe₄ tetrahedron, angles 106 to 114°]. Zn has 4 Se (1 at 2.43, 1 at 2.44 and 2 at 2.45 Å) [ZnSe₄ tetrahedron, angles 106 to 114°]. Sn has 4 Se (3 at 2.54 and 1 at 2.55 Å) [SnSe₄ tetrahedron]. Se1, Se2, Se3 and Se4 have 1 Zn at 2.43 to 2.45 Å, 2 Li at 2.51 to 2.57 Å and 1 Sn at 2.54 to 2.55 Å. The shortest Li–Zn distance is 3.97 Å.", "Formation energy: −0.779 eV per atom, from bcc Li (space group Im-3m), hcp Zn (space group P6_3/mmc), white Sn (space group I4_1/amd; PBEsol puts this form 30 meV per atom lower than grey Sn) and trigonal Se (space group P3_121).", "Magnetism: no moments survive from a start with parallel spins.", "Band gap (PBEsol): 1.55 eV, direct, at Γ."]}, "run_times": {"this_calculation": ["VASP, PBEsol single point, 2 runs (16 atoms): 36 s (12 k-points, spin-polarised, light settings) and 1.8 min (54 k-points) on 32 vCPUs.", "The learned potential PET-OMat, finite-difference Hessian to precondition DFT's relaxation (16 atoms): 11 s on 4 vCPUs (Intel Xeon).", "VASP, PBEsol relaxation (16 atoms, 12 k-points, 3 steps): 44 s on 32 vCPUs (AMD EPYC).", "VASP, PBEsol single point with band energies (16 atoms, 36 k-points, bands at 96 k-points): 1.8 min on 32 vCPUs (Intel Xeon).", "Together these used 2.6 vCPU-hours."]}}